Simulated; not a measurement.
{"formula": "Ca2CrNbO6", "space_group": "P2_1/c", "property": "altermagnetism and spin splitting", "method": {"name": "r²SCAN+U (U = 1 eV on Cr)", "program": "dft", "known_error": "Its classing of a given order agreed with a second analysis for all 137 antiferromagnets in our tests, and r²SCAN overstated the largest splitting by 40% in the one metal that we set against photoemission (Yang et al., arXiv:2405.12575)."}, "notes": ["These values belong to the calculated collinear order, which may well not be the real one, and another order would have others.", "A mean splitting is over a k-mesh with points where symmetry allows no splitting, which in our tests made it typically 5% too low, and can hide most of a small one.", "The remaining notes are on the crystal's structure and ground state.", "In our tests on oxides, the gap in r²SCAN with a U missed measured ones by 0.5 eV on average, and was about as often too wide as too narrow.", "r²SCAN+U can choose the wrong magnetic order, or give one to a crystal that really has none."], "structure": {"cell": {"a": 5.403, "b": 5.518, "c": 9.389, "beta": 124.92}, "sites": [["Ca", "4e", 0.238, 0.0463, 0.7486], ["Cr", "2a", 0, 0, 0], ["Nb", "2d", 0.5, 0, 0.5], ["O", "4e", 0.1636, 0.2072, 0.4573], ["O", "4e", 0.249, 0.7086, 0.455], ["O", "4e", 0.3341, 0.0235, 0.25]], "relaxed_in": "r²SCAN+U (U = 1 eV on Cr)", "starting_structure": "a calculated one from the Open Quantum Materials Database"}, "values": {"is_altermagnet": true, "largest_spin_moment_within_a_sphere_μB": 2.39, "wave_type": "d", "mean_splitting_in_the_top_1_eV_of_filled_states_eV": 0.012, "mean_splitting_in_the_bottom_1_eV_of_empty_states_eV": 0.02, "largest_splitting_in_those_filled_states_eV": 0.049, "is_clearly_below_other_sorts_of_order": false, "best_other_order_less_best_altermagnet_meV_per_magnetic_atom": 0.2}, "ground_state": {"method": "r²SCAN+U", "program": "dft", "energy_above_hull_meV_per_atom": 0, "magnetic_order": "antiferromagnetic"}, "notes_on_the_results": {"notes": ["In the calculated order, spins are parallel out to 5.40 Å, and opposed in all of the Cr–Cr pairs at 5.45 Å and in none at 5.52 Å. The real crystal's pattern can be another.", "It is an altermagnet, of d-wave type. No translation or inversion takes one spin's atoms to the other's, but a twofold screw rotation does. So the two spins' bands are split, with a sign that changes across two surfaces through Γ. Of the orders that were searched, the best that isn't an altermagnet lies 1 meV per Cr higher. That compares the best order of each sort on the structure and k-points of the search's rougher runs, and so leaves out what each gains by relaxing. The two oppose about the same shares of the near pairs of spins, so a list of orders by those shares may show them as one. An order that alternates from cell to cell is no altermagnet. For each of the 7 distinct ways to double the cell, the one that is most like this order was also run, with no atom moved from this order's own relaxed structure. The lowest of those, which alternates across the (110) planes, lies within 0.5 meV per Cr of it, which is too close to rank. The energy that is given for the best other order counts the lowest of the doubled cells too.", "The splittings leave out spin–orbit coupling, and are between each band and the same band of the other spin at its k-point. The largest splitting found in the top 1 eV of the filled states is 0.049 eV, between −0.53 and −0.48 eV from the valence top, at a point near k = (0.1, 0.25, −0.22). Bands are paired in order of energy, which understates a splitting where they cross. Here k is in the reciprocal axes of the conventional cell.", "The remaining notes are on the crystal's structure and ground state.", "No structure of the crystal's formula is listed, so none was compared."]}, "run_times": {"this_property": ["r²SCAN+U single point, 6 runs (spin-polarised): from 1.7 min to 14 min (both of those: 40 atoms, 48 k-points) on 4 vCPUs, summing to 29 min.", "r²SCAN+U single point, 2 runs (40 atoms, 48 k-points, spin-polarised): 1.7 to 1.8 min each on 16 vCPUs (Intel Xeon).", "Together these used 2.8 vCPU-hours."]}}